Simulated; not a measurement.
{"formula": "Ba3SrAg", "space_group": "P2_1/m", "property": "electric field gradients and quadrupole couplings", "method": {"name": "r²SCAN", "program": "dft", "known_error": "In our tests on 74 crystals, 83 quadrupole couplings of various elements lay typically 10% from the measured ones, and within 25% four times in five, though small ones can be far off."}, "notes": ["The gradients are for atoms at rest. Vzz is the tensor's principal value of largest size. A coupling is the size of eQVzz/h, for the isotope's tabulated quadrupole moment Q (Stone, IAEA, INDC(NDS)-0833, 2021). A site's number counts its element's sites in the structure's order."], "caution": "Some of these results are doubtful; see the notes after them.", "structure": {"cell": {"a": 7.788, "b": 8.351, "c": 8.738, "beta": 108.19}, "sites": [["Ba", "2e", 0.0436, 0.25, 0.3766], ["Ba", "4f", 0.511, 0.5, 0.7545], ["Sr", "2e", 0.0414, 0.25, 0.8816], ["Ag", "2e", 0.7098, 0.25, 0.5501]], "relaxed_in": "r²SCAN", "starting_structure": "a calculated one from the Alexandria database"}, "values": {"sites": {"Ba1": {"Vzz_1e21_V_per_m2": 2.56, "asymmetry": 0.19, "Vzz_axis": "at 86° to its shortest bond (to Ag)", "isotope": "137Ba", "quadrupole_coupling_size_MHz": 14.6, "highest_NQR_line_MHz": 7.34}, "Ba2": {"Vzz_1e21_V_per_m2": 3.09, "asymmetry": 0.45, "Vzz_axis": "at 69° to its shortest bond (to Ag)", "isotope": "137Ba", "quadrupole_coupling_size_MHz": 17.6, "highest_NQR_line_MHz": 9.11}, "Sr": {"Vzz_1e21_V_per_m2": -2.37, "asymmetry": 0.97, "isotope": "87Sr", "quadrupole_coupling_size_MHz": 17.5, "highest_NQR_line_MHz": 2.68}, "Ag": {"Vzz_1e21_V_per_m2": 5.93, "asymmetry": 0.4}}}, "ground_state": {"method": "r²SCAN", "program": "dft", "energy_above_hull_meV_per_atom": 47, "magnetic_order": "none", "kind_of_order_is_decided_in_this_method": false}, "notes_on_the_results": {"notes": ["At Sr and Ag, a coarser mesh of k-points may change the gradient by up to a quarter, or by 0.04 × 10²¹ V/m² where it is small.", "Where the asymmetry is near 1, Vzz's sign and axis say little.", "The remaining notes are on the crystal's structure and ground state.", "Another structure of this formula, one from Alexandria in space group Cm, lies 30 meV per atom below the crystal.", "No moments are counted, by the atomic spheres and the net moment, but the run that gives the ground state's energy is spin-polarised, which the real crystal may not be. Its spin density's absolute value adds up to 0.36 μB per atom. Other results here may be for a state without spin. A rougher run with a net moment of 1 μB held in the primitive cell lay 18.5 meV per atom lower, so a state with moments probably lies lower."]}, "run_times": {"this_property": ["r²SCAN single point with electric field gradients, 2 runs (10 atoms): 42 s (720 k-points) and 42 s (336 k-points) on 16 vCPUs (Intel Xeon)."]}}